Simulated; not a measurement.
{"formula": "SrAg2GaS4", "space_group": "I-42m", "property": "orbital make-up of the electronic states", "method": {"name": "r²SCAN, with Löwdin's projections of the states", "program": "our DFT code", "known_error": "In our tests on 61 crystals, our DFT code and VASP agreed within 0.05 eV on a centre and 1 point on a share nine times in ten, but another choice of orbitals often changes a share by 10 to 60% of itself, and typically moves a centre by 0.1 eV, or by 0.3 for an early metal's d and 0.7 for a metal's p."}, "notes": ["Our DFT code projects the states on free atoms' orbitals, made orthogonal by Löwdin's method, and our own script averages over energy, so counts and shares are approximate.", "A shell's centre is the mean energy of the middle 80% of its filled states, over all its element's atoms, and its marks are the means around their 10% and 90% points. Its count includes its share of the bonds, so a formally empty shell has one too.", "Energies are from the Fermi level, and states are counted down to −12 eV, or −17 for Ga 4s, Ga 4p and S 3p. A shell may have gaps between its marks, so its centre is a mean and needn't be a level. Weight in a distant band can pull a mark far out, and the centre too.", "Densities of states are of both spins, and are converged to about 5%, except beside narrow peaks and in dips. Those at the Fermi level are averaged over about 0.1 eV, so beside a steep edge they take in its tail.", "The rest of the states lies in shells that aren't named, such as most elements' outer s, or in no orbital, as between the atoms. Most metals' empty p shells aren't projected on, so their neighbours' counts and shares take in part of that weight.", "The empty d shell of Sr is projected on for the shares, and not for the counts.", "The d shell of Sr is wide enough to take in part of the neighbours' states, so its weight at the Fermi level can be too high."], "structure": {"cell": {"a": 6.815, "c": 7.496}, "sites": [["Ag", "4d", 0, 0.5, 0.25], ["Sr", "2a", 0, 0, 0], ["Ga", "2b", 0, 0, 0.5], ["S", "8i", 0.1952, 0.1952, 0.3274]], "relaxed_in": "r²SCAN", "starting_structure": "a calculated one from the Alexandria database"}, "values": {"filled_shells": {"Ag 4d": {"electrons_per_atom": 9.7, "centre_eV": -3.96, "lower_mark_eV": -5.1, "upper_mark_eV": -2.2}, "Ga 4s": {"electrons_per_atom": 1.0, "centre_eV": -8.19, "lower_mark_eV": -13.6, "upper_mark_eV": -4.5}, "Ga 4p": {"electrons_per_atom": 1.7, "centre_eV": null, "lower_mark_eV": null, "upper_mark_eV": -2.2}, "S 3p": {"electrons_per_atom": 4.9, "centre_eV": -2.88, "lower_mark_eV": -5.5, "upper_mark_eV": -1.0}}, "states_at_the_fermi_level_per_eV_per_atom": 0.42, "mean_states_per_eV_per_atom_in_ranges_from_the_fermi_level": {"−1.5 to 0 eV": 0.45, "−0.3 to 0 eV": 0.32, "0 to 0.3 eV": 0.3, "0 to 1.5 eV": 0.084}, "shares_at_the_fermi_level_percent": {"S 3p": 65, "Ag 4d": 26, "Sr 4d": 2, "Ga 4p": 1, "the rest": 6}, "states_at_the_fermi_level_per_eV_per_atom_of_its_element": {"Ag 4d": 0.43, "Sr 4d": 0.065, "Ga 4s": 0.004, "Ga 4p": 0.041, "S 3p": 0.55}}, "ground_state": {"method": "r²SCAN", "program": "our DFT code", "energy_above_hull_meV_per_atom": 11, "magnetic_order": "none"}, "notes_on_the_results": {"notes": ["Part of Ga 4p lies far down, among the s bands, which pull its lower mark down to −12.7 eV, and can pull its centre too, which comes out at −6.82 eV, so neither is given as a value.", "Within 1.5 eV of the Fermi level the density of states, per eV and atom and averaged over about 0.1 eV, is highest (0.95) at the lower end of that range. Within 1.5 eV of the Fermi level it is lowest (0.000) at +1.45 eV."]}, "run_times": {"this_property": ["Our DFT code, r²SCAN single point with density of states, 2 runs (8 atoms, 8×8×8 k-mesh, 14×14×14 k-mesh for the density of states): 26 s each on 16 vCPUs (AMD EPYC).", "Of these, the runs added for the analysis of the shells (methods run: r²SCAN) used 6.9 vCPU-minutes.", "Of these, the runs added for the analysis of the Fermi level (methods run: r²SCAN) used 6.9 vCPU-minutes.", "A calculation may also rest on runs that weren't added for it."]}}